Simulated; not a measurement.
{"material": "ErAu on Si(110)", "family": "metallic compounds on silicon and germanium", "design": {"semiconductor": "Si", "face": "(110)", "contact": "ErAu"}, "name": "ErAu on Si(110)", "semiconductor": "Si", "semiconductor_face": "(110)", "contact": "ErAu", "contact_structure": "relaxed from COD 1510124", "contact_space_group": "Pm-3m", "spin": "none, so any magnetic order is left out", "terminating_element": null, "segregated_element": null, "method": "Periodic cells of alternating semiconductor and contact, each with two interfaces and its own orientation of the contact, which takes the strain. The learned potential PET-MAD chose each cell's endings and arrangement. Our DFT code then relaxed all but the semiconductor's middle in r²SCAN (PAW, 480 eV). That build's own runs of the bulk crystals set its energies and levels against tables of the crystals' lattices, energies of formation and HSE06 band edges. The potential searched cell 2 twice, on slabs with 6 and with 12 Å of the contact, and the first structure was kept unless the second was over 0.02 J/m² lower by that potential. A barrier joins r²SCAN's Fermi level to the bulk's HSE06 band edges through the electrostatic potential in that middle, with spin–orbit coupling in the valence edge. It and the interface energy are means of the cell's two interfaces. The interface energy is against the bulk semiconductor and the strained contact, whose strain energy is the learned potential's, at the chemical potentials given, which are in the middle of any range that is left free, and against the pure element for any added atoms. That with no reservoir has each cell at the potentials that favour it least, of those that the two crystals allow. A relaxation has settled once its forces are under 0.12 eV/Å and the next step promises under 0.03 eV, or once they are under 0.35 eV/Å and two steps have gained under 0.03 eV.", "check_against_measurements": {"summary": "This method failed its comparison with measurements on such contacts. Against published barriers of 12 compound contacts on Si and Ge, half of them sputtered nitrides and most with one reading, it was 0.30 eV off (root mean square). The difference between two contacts was 0.36 eV off, which is worse than the 0.26 eV of predicting none, and had the right sign in only 7 of 18 pairs that differ by 0.2 eV or more. Three of the nitrides, including the worst miss, had an amorphous layer at the interface, which the calculation lacks, but it fails without them too. SiGe and interface energies are unchecked. So these values are this method's, and aren't known to be a real contact's.", "properties": {}}, "notes": ["the 4f electrons of Er are held in the core, as for a trivalent atom", "every interface is clean and at 0 K; the search lets the outer 3 to 4 Å of each crystal mix, which for a reactive metal can take up most or all of the contact, as that may be only 11 Å thick", "the search is short and can miss the lowest arrangement, and the barriers have no image lowering or band bending", "the k-mesh is shifted to leave out the zone's centre, so states at a band's very edge aren't sampled; a negative barrier means that the Fermi level lies in the band, and its size is rough", "VASP supplied the band edges' small steps from the k-mesh to the true extrema, and the spin–orbit shift", "the learned potential was given Y in place of Er"], "caution": "Some of these results are doubtful; see the notes after them.", "electron_barrier_eV": 0.51, "hole_barrier_eV": 0.61, "hse06_band_gap_eV": 1.12, "interface_energy_J_per_m2": 0.44, "interface_energy_with_no_reservoir_J_per_m2": 0.74, "values_are": "means over the cells", "cells_without_a_result": 0, "barrier_standard_error_eV": 0.1, "barrier_standard_error_is": "from the 0.14 eV by which such a contact's cells usually scatter", "chemical_potentials_against_the_elements_eV": {"Si": 0.0, "Er": -0.94, "Au": -0.94}, "cells": [{"contact_face": "(210)", "contact_strains_percent": [2.6, -2.7], "area_angstrom2": 83.7, "formula": "Au21Er25Si100", "electron_barrier_eV": 0.53, "hole_barrier_eV": 0.59, "interface_energy_J_per_m2": 0.71, "rough_electron_barriers_at_the_semiconductors_upper_and_lower_faces_from_the_field_in_its_middle_eV": [0.41, 0.64], "depth_of_the_deepest_atom_whose_bonding_differs_from_the_bulks_angstrom": 3.7, "k_mesh": [4, 4, 1], "largest_force_eV_per_angstrom": 0.083, "relaxation_settled": true, "thickest_mixed_layer_angstrom": 3.1, "contact_atoms": 46, "contact_atoms_over_3.6_angstrom_from_the_semiconductors": 18, "structure_from_the_learned_potential": {"lattice_angstrom": [[7.693, 0.0, 0.0], [0.0, 10.879, 0.0], [-3.468, 4.005, 36.485]], "species": ["Er", "Er", "Er", "Au", "Au", "Au", "Er", "Si", "Er", "Er", "Au", "Au", "Er", "Er", "Au", "Si", "Si", "Si", "Si", "Si", "Si", "Si", "Si", "Si", "Si", "Si", "Si", "Si", "Si", "Si", "Si", "Si", "Si", "Si", "Si", "Si", "Si", "Si", "Si", "Si", "Si", "Si", "Si", "Si", "Si", "Si", "Si", "Si", "Si", "Si", "Si", "Si", "Si", "Si", "Si", "Si", "Si", "Si", "Si", "Si", "Si", "Si", "Si", "Si", "Si", "Si", "Si", "Si", "Si", "Si", "Si", "Si", "Si", "Si", "Si", "Si", "Si", "Si", "Si", "Si", "Si", "Si", "Si", "Si", "Si", "Si", "Si", "Si", "Si", "Si", "Si", "Si", "Si", "Si", "Si", "Si", "Si", "Si", "Si", "Si", "Si", "Si", "Si", "Si", "Si", "Si", "Si", "Si", "Er", "Er", "Er", "Si", "Au", "Si", "Si", "Au", "Si", "Er", "Er", "Si", "Si", "Au", "Er", "Er", "Er", "Au", "Au", "Au", "Er", "Er", "Er", "Au", "Au", "Au", "Er", "Er", "Er", "Au", "Au", "Au", "Er", "Er", "Er", "Au", "Au", "Au"], "cartesian_positions_angstrom": [[1.116, 1.484, -15.939], [1.109, 8.589, -15.394], [1.142, 4.961, -15.108], [3.512, 6.671, -15.267], [3.527, 3.187, -15.315], [3.335, 10.494, -15.343], [5.347, 8.676, -14.2], [-0.422, 10.845, -14.06], [5.494, 4.969, -13.816], [4.773, 1.299, -13.365], [-0.092, 2.494, -13.481], [0.003, 6.851, -13.164], [1.839, -0.165, -12.293], [2.796, 6.924, -12.244], [6.902, 9.694, -11.812], [4.299, 9.525, -11.594], [2.009, 2.73, -11.759], [5.692, 7.508, -11.617], [5.967, 3.097, -11.444], [0.223, 4.488, -11.688], [3.851, 4.213, -11.564], [-0.043, 10.841, -9.766], [3.91, 0.065, -9.719], [1.886, 1.383, -9.723], [5.839, 1.494, -9.68], [1.939, 6.919, -9.563], [3.786, 5.41, -9.507], [0.124, 5.46, -9.517], [5.786, 6.648, -9.491], [0.005, 9.562, -7.756], [3.88, 9.584, -7.737], [1.913, 2.646, -7.707], [5.766, 2.725, -7.676], [1.952, 8.239, -7.668], [5.782, 8.185, -7.711], [0.02, 4.033, -7.672], [3.81, 4.021, -7.644], [5.774, 6.809, -5.785], [5.778, 1.359, -5.762], [1.928, 6.828, -5.774], [1.922, 1.328, -5.763], [-0.007, -0.013, -5.784], [0.013, 5.444, -5.777], [3.861, 0.002, -5.772], [3.838, 5.446, -5.766], [0.0, 9.519, -3.846], [0.0, 4.08, -3.846], [3.846, 9.519, -3.846], [3.846, 4.08, -3.846], [1.923, 2.72, -3.846], [1.923, 8.159, -3.846], [5.77, 2.72, -3.846], [5.77, 8.159, -3.846], [1.923, 1.36, -1.923], [1.923, 6.8, -1.923], [5.77, 1.36, -1.923], [5.77, 6.8, -1.923], [3.846, 5.44, -1.923], [3.846, 0.0, -1.923], [0.0, 5.44, -1.923], [0.0, 0.0, -1.923], [3.846, 4.08, 0.0], [3.846, 9.519, 0.0], [0.0, 4.08, 0.0], [0.0, 9.519, 0.0], [5.77, 8.159, 0.0], [5.77, 2.72, 0.0], [1.923, 8.159, 0.0], [1.923, 2.72, 0.0], [5.77, 6.8, 1.923], [5.77, 1.36, 1.923], [1.923, 6.8, 1.923], [1.923, 1.36, 1.923], [0.0, 0.0, 1.923], [0.0, 5.44, 1.923], [3.846, 0.0, 1.923], [3.846, 5.44, 1.923], [0.0, 9.519, 3.846], [0.0, 4.08, 3.846], [3.846, 9.519, 3.846], [3.846, 4.08, 3.846], [1.923, 2.72, 3.846], [1.923, 8.159, 3.846], [5.77, 2.72, 3.846], [5.77, 8.159, 3.846], [1.9, 1.32, 5.712], [1.935, 6.854, 5.844], [5.759, 1.331, 5.749], [5.769, 6.822, 5.795], [3.833, 5.465, 5.728], [3.844, -0.025, 5.798], [0.003, 5.478, 5.796], [-0.012, -0.043, 5.793], [1.804, 2.747, 7.552], [5.705, 2.734, 7.615], [3.759, 4.056, 7.589], [0.195, 9.573, 7.817], [3.914, 9.57, 7.8], [5.908, 8.11, 7.792], [7.609, 4.091, 7.703], [2.1, 8.01, 7.963], [1.637, 0.716, 8.66], [3.529, 5.727, 9.192], [5.782, 6.292, 9.44], [3.659, 0.297, 9.717], [5.698, 1.511, 9.604], [7.423, 10.801, 9.849], [7.631, 4.872, 9.936], [0.285, 7.907, 10.413], [4.162, 8.422, 10.403], [1.186, 2.212, 11.089], [2.32, 4.852, 10.993], [6.107, 3.289, 11.238], [2.769, 10.553, 11.848], [2.439, 6.896, 12.044], [0.374, 10.312, 12.451], [3.789, 3.304, 12.339], [5.369, 5.865, 12.47], [5.387, 0.728, 12.604], [6.076, 8.698, 12.719], [7.38, 3.255, 13.536], [0.361, 7.205, 13.524], [3.075, 8.769, 14.046], [2.254, 1.43, 14.216], [2.238, 4.981, 14.095], [4.737, 3.278, 14.834], [4.697, 6.826, 15.35], [4.586, 10.82, 15.518], [6.965, 8.974, 15.538], [7.036, 5.196, 15.784], [6.927, 1.602, 15.952], [1.684, 10.569, 16.587], [1.546, 3.36, 16.638], [1.619, 7.167, 16.413], [3.866, 1.67, 17.67], [3.845, 5.103, 17.355], [3.966, 8.767, 17.762], [5.947, 10.737, 18.778], [6.23, 3.533, 18.334], [6.3, 6.957, 18.015], [0.722, 1.618, 18.983], [0.965, 5.367, 19.065], [0.685, 8.914, 18.903], [3.022, 10.671, 20.059], [3.033, 3.451, 19.983], [3.001, 7.377, 20.261]]}, "structure_relaxed_in_r2scan": {"lattice_angstrom": [[7.693, 0.0, 0.0], [0.0, 10.879, 0.0], [-3.516, 3.98, 36.275]], "species": ["Er", "Er", "Er", "Au", "Au", "Au", "Er", "Si", "Er", "Er", "Au", "Au", "Er", "Er", "Au", "Si", "Si", "Si", "Si", "Si", "Si", "Si", "Si", "Si", "Si", "Si", "Si", "Si", "Si", "Si", "Si", "Si", "Si", "Si", "Si", "Si", "Si", "Si", "Si", "Si", "Si", "Si", "Si", "Si", "Si", "Si", "Si", "Si", "Si", "Si", "Si", "Si", "Si", "Si", "Si", "Si", "Si", "Si", "Si", "Si", "Si", "Si", "Si", "Si", "Si", "Si", "Si", "Si", "Si", "Si", "Si", "Si", "Si", "Si", "Si", "Si", "Si", "Si", "Si", "Si", "Si", "Si", "Si", "Si", "Si", "Si", "Si", "Si", "Si", "Si", "Si", "Si", "Si", "Si", "Si", "Si", "Si", "Si", "Si", "Si", "Si", "Si", "Si", "Si", "Si", "Si", "Si", "Si", "Er", "Er", "Er", "Si", "Au", "Si", "Si", "Au", "Si", "Er", "Er", "Si", "Si", "Au", "Er", "Er", "Er", "Au", "Au", "Au", "Er", "Er", "Er", "Au", "Au", "Au", "Er", "Er", "Er", "Au", "Au", "Au", "Er", "Er", "Er", "Au", "Au", "Au"], "cartesian_positions_angstrom": [[1.158, 1.485, -15.84], [1.123, 8.596, -15.38], [1.131, 4.982, -15.135], [3.484, 6.678, -15.204], [3.516, 3.21, -15.243], [3.334, 10.494, -15.287], [5.348, 8.675, -14.172], [-0.453, 10.886, -14.042], [5.5, 4.977, -13.789], [4.74, 1.286, -13.309], [-0.136, 2.529, -13.46], [0.031, 6.841, -13.195], [1.827, -0.166, -12.318], [2.824, 6.899, -12.226], [6.915, 9.676, -11.827], [4.274, 9.521, -11.624], [2.006, 2.688, -11.788], [5.698, 7.473, -11.671], [5.942, 3.092, -11.445], [0.212, 4.495, -11.73], [3.826, 4.203, -11.569], [-0.054, 10.84, -9.782], [3.912, 0.045, -9.723], [1.885, 1.371, -9.734], [5.828, 1.487, -9.665], [1.934, 6.943, -9.578], [3.763, 5.401, -9.509], [0.141, 5.448, -9.549], [5.778, 6.63, -9.525], [0.007, 9.568, -7.768], [3.886, 9.578, -7.739], [1.91, 2.642, -7.706], [5.77, 2.73, -7.674], [1.952, 8.24, -7.671], [5.791, 8.172, -7.735], [0.025, 4.042, -7.684], [3.808, 4.021, -7.643], [5.775, 6.809, -5.794], [5.779, 1.362, -5.763], [1.928, 6.83, -5.777], [1.923, 1.322, -5.765], [-0.009, -0.016, -5.789], [0.016, 5.445, -5.782], [3.868, -0.0, -5.775], [3.837, 5.447, -5.767], [0.0, 9.519, -3.846], [0.0, 4.08, -3.846], [3.846, 9.519, -3.846], [3.846, 4.08, -3.846], [1.923, 2.72, -3.846], [1.923, 8.159, -3.846], [5.77, 2.72, -3.846], [5.77, 8.159, -3.846], [1.923, 1.36, -1.923], [1.923, 6.8, -1.923], [5.77, 1.36, -1.923], [5.77, 6.8, -1.923], [3.846, 5.44, -1.923], [3.846, 0.0, -1.923], [0.0, 5.44, -1.923], [0.0, 0.0, -1.923], [3.846, 4.08, 0.0], [3.846, 9.519, 0.0], [0.0, 4.08, 0.0], [0.0, 9.519, 0.0], [5.77, 8.159, 0.0], [5.77, 2.72, 0.0], [1.923, 8.159, 0.0], [1.923, 2.72, 0.0], [5.77, 6.8, 1.923], [5.77, 1.36, 1.923], [1.923, 6.8, 1.923], [1.923, 1.36, 1.923], [0.0, 0.0, 1.923], [0.0, 5.44, 1.923], [3.846, 0.0, 1.923], [3.846, 5.44, 1.923], [0.0, 9.519, 3.846], [0.0, 4.08, 3.846], [3.846, 9.519, 3.846], [3.846, 4.08, 3.846], [1.923, 2.72, 3.846], [1.923, 8.159, 3.846], [5.77, 2.72, 3.846], [5.77, 8.159, 3.846], [1.91, 1.322, 5.734], [1.935, 6.852, 5.852], [5.771, 1.327, 5.76], [5.766, 6.831, 5.806], [3.837, 5.464, 5.729], [3.856, -0.033, 5.81], [-0.001, 5.479, 5.797], [-0.001, -0.059, 5.8], [1.816, 2.778, 7.57], [5.722, 2.721, 7.636], [3.783, 4.069, 7.598], [0.226, 9.562, 7.829], [3.933, 9.534, 7.812], [5.923, 8.084, 7.84], [7.614, 4.112, 7.713], [2.124, 7.964, 7.996], [1.603, 0.768, 8.7], [3.511, 5.757, 9.192], [5.783, 6.317, 9.532], [3.644, 0.28, 9.711], [5.687, 1.505, 9.64], [7.42, 10.81, 9.895], [7.639, 4.904, 9.94], [0.242, 7.968, 10.43], [4.156, 8.406, 10.431], [1.142, 2.265, 11.166], [2.309, 4.848, 10.977], [6.079, 3.322, 11.247], [2.819, 10.573, 11.876], [2.406, 6.911, 12.021], [0.417, 10.337, 12.461], [3.768, 3.311, 12.359], [5.388, 5.865, 12.542], [5.408, 0.76, 12.659], [6.067, 8.727, 12.752], [7.388, 3.311, 13.554], [0.374, 7.252, 13.515], [3.027, 8.781, 14.037], [2.29, 1.445, 14.216], [2.231, 5.002, 14.072], [4.774, 3.352, 14.839], [4.716, 6.857, 15.323], [4.619, 10.809, 15.483], [6.96, 8.981, 15.542], [7.064, 5.241, 15.79], [6.948, 1.581, 15.91], [1.688, 10.559, 16.518], [1.57, 3.361, 16.634], [1.609, 7.17, 16.357], [3.868, 1.648, 17.574], [3.857, 5.132, 17.291], [3.919, 8.755, 17.681], [5.949, 10.724, 18.596], [6.222, 3.536, 18.168], [6.27, 6.972, 17.989], [0.694, 1.588, 18.892], [0.941, 5.383, 18.996], [0.678, 8.912, 18.845], [3.004, 10.698, 19.955], [3.014, 3.419, 19.807], [2.981, 7.36, 20.131]]}}, {"contact_face": "(110)", "contact_strains_percent": [-5.8, -5.8], "area_angstrom2": 62.8, "formula": "Au24Er26Si75", "electron_barrier_eV": 0.5, "hole_barrier_eV": 0.62, "interface_energy_J_per_m2": 0.17, "depth_of_the_deepest_atom_whose_bonding_differs_from_the_bulks_angstrom": 3.7, "k_mesh": [4, 4, 1], "largest_force_eV_per_angstrom": 0.1, "relaxation_settled": true, "thickest_mixed_layer_angstrom": 2.3, "contact_atoms": 50, "contact_atoms_over_3.6_angstrom_from_the_semiconductors": 32, "structure_from_the_learned_potential": {"lattice_angstrom": [[3.846, 5.44, 0.0], [-7.693, 5.44, 0.0], [-5.994, -1.74, 41.742]], "species": ["Er", "Er", "Er", "Er", "Au", "Au", "Au", "Au", "Au", "Au", "Au", "Au", "Er", "Er", "Er", "Er", "Si", "Si", "Si", "Si", "Si", "Si", "Si", "Si", "Si", "Si", "Si", "Si", "Si", "Si", "Si", "Si", "Si", "Si", "Si", "Si", "Si", "Si", "Si", "Si", "Si", "Si", "Si", "Si", "Si", "Si", "Si", "Si", "Si", "Si", "Si", "Si", "Si", "Si", "Si", "Si", "Si", "Si", "Si", "Si", "Si", "Si", "Si", "Si", "Si", "Si", "Si", "Si", "Si", "Si", "Si", "Si", "Si", "Si", "Si", "Si", "Si", "Si", "Si", "Si", "Si", "Si", "Si", "Si", "Si", "Si", "Si", "Er", "Er", "Si", "Si", "Si", "Si", "Er", "Er", "Er", "Er", "Au", "Au", "Au", "Au", "Au", "Au", "Au", "Au", "Er", "Er", "Er", "Er", "Au", "Au", "Au", "Au", "Er", "Er", "Er", "Er", "Au", "Au", "Au", "Au", "Er", "Er", "Er", "Er"], "cartesian_positions_angstrom": [[-1.971, 3.402, -16.586], [-3.891, 8.847, -16.565], [-5.756, 6.046, -16.537], [0.036, 6.089, -16.506], [-2.871, 6.142, -15.829], [0.908, 3.311, -15.808], [-0.928, 0.721, -15.757], [-0.983, 8.778, -15.718], [-1.025, 4.696, -14.137], [-4.8, 7.47, -14.134], [-2.951, 10.108, -14.032], [-2.784, 2.108, -13.999], [1.732, 4.815, -13.134], [-3.936, 4.837, -13.004], [-1.838, 7.378, -12.978], [0.181, 1.862, -12.858], [-0.975, 4.399, -11.677], [-4.765, 7.845, -11.684], [-3.325, 9.718, -11.583], [-2.486, 2.559, -11.548], [-0.938, 8.842, -10.707], [1.852, 6.692, -9.674], [-7.586, 5.551, -9.668], [-0.098, 5.34, -9.657], [-5.652, 6.918, -9.659], [-3.882, 5.388, -9.615], [-1.864, 6.869, -9.61], [-1.951, 2.641, -7.72], [-3.803, 9.605, -7.714], [1.968, 2.798, -7.721], [-0.037, 4.017, -7.721], [-1.93, 8.18, -7.652], [-3.824, 4.068, -7.657], [-1.925, 6.796, -5.751], [-5.743, 6.832, -5.798], [-1.938, 1.334, -5.768], [-3.837, 5.447, -5.751], [0.02, 0.033, -5.765], [-0.019, 5.412, -5.794], [-3.846, 4.08, -3.846], [-3.846, 9.519, -3.846], [0.0, 4.08, -3.846], [-1.923, 8.159, -3.846], [1.923, 2.72, -3.846], [-1.923, 2.72, -3.846], [-1.923, 6.8, -1.923], [-5.77, 6.8, -1.923], [-1.923, 1.36, -1.923], [-3.846, 5.44, -1.923], [0.0, 0.0, -1.923], [0.0, 5.44, -1.923], [-3.846, 4.08, 0.0], [-3.846, 9.519, 0.0], [0.0, 4.08, 0.0], [-1.923, 8.159, 0.0], [1.923, 2.72, 0.0], [-1.923, 2.72, 0.0], [-1.923, 6.8, 1.923], [-5.77, 6.8, 1.923], [-1.923, 1.36, 1.923], [-3.846, 5.44, 1.923], [0.0, 0.0, 1.923], [0.0, 5.44, 1.923], [-3.846, 4.08, 3.846], [-3.846, 9.519, 3.846], [0.0, 4.08, 3.846], [-1.923, 8.159, 3.846], [1.923, 2.72, 3.846], [-1.923, 2.72, 3.846], [-1.949, 6.814, 5.813], [-5.741, 6.83, 5.838], [-1.936, 1.37, 5.78], [-3.85, 5.412, 5.846], [0.019, 0.053, 5.692], [-0.025, 5.473, 5.686], [-3.858, 9.514, 7.524], [-0.005, 4.082, 7.523], [-1.913, 8.148, 7.801], [-3.83, 4.068, 7.823], [-2.094, 2.456, 7.873], [-5.79, 8.144, 7.832], [0.428, 5.878, 8.991], [0.058, 0.282, 9.171], [-1.634, 6.647, 9.784], [2.068, 5.558, 10.641], [-3.605, 5.19, 9.964], [-5.868, 5.694, 10.735], [-3.926, 8.354, 10.223], [-0.26, 2.909, 10.101], [-1.158, 7.537, 11.989], [-3.224, 3.827, 11.925], [1.132, 1.869, 12.32], [2.3, 3.976, 12.378], [1.813, 6.908, 13.275], [-6.147, 4.425, 13.474], [-3.919, 6.981, 13.75], [-0.411, 4.367, 13.734], [-1.072, 7.126, 14.546], [-3.259, 4.213, 14.503], [0.702, 1.599, 14.713], [2.617, 4.352, 14.75], [-3.126, 8.409, 16.349], [-5.051, 5.681, 16.357], [0.74, 5.743, 16.382], [-1.278, 2.905, 16.307], [-2.152, 5.664, 17.001], [1.645, 2.976, 17.152], [-0.278, 8.423, 17.116], [3.617, 5.68, 17.167], [-0.218, 0.295, 20.216], [-4.095, 2.988, 20.21], [1.663, 2.971, 20.189], [-2.151, 5.717, 20.156], [-3.131, 8.43, 19.519], [0.728, 5.711, 19.532], [-5.029, 5.693, 19.517], [-1.23, 2.999, 19.489], [-6.01, 4.33, 22.133], [-2.141, 1.666, 22.113], [-4.078, 7.088, 22.092], [-0.252, 4.311, 22.106], [-1.185, 7.045, 22.78], [2.632, 4.366, 22.772], [-3.132, 4.372, 22.791], [0.741, 1.608, 22.816]]}, "structure_relaxed_in_r2scan": {"lattice_angstrom": [[3.846, 5.44, 0.0], [-7.693, 5.44, 0.0], [-5.972, -1.773, 41.404]], "species": ["Er", "Er", "Er", "Er", "Au", "Au", "Au", "Au", "Au", "Au", "Au", "Au", "Er", "Er", "Er", "Er", "Si", "Si", "Si", "Si", "Si", "Si", "Si", "Si", "Si", "Si", "Si", "Si", "Si", "Si", "Si", "Si", "Si", "Si", "Si", "Si", "Si", "Si", "Si", "Si", "Si", "Si", "Si", "Si", "Si", "Si", "Si", "Si", "Si", "Si", "Si", "Si", "Si", "Si", "Si", "Si", "Si", "Si", "Si", "Si", "Si", "Si", "Si", "Si", "Si", "Si", "Si", "Si", "Si", "Si", "Si", "Si", "Si", "Si", "Si", "Si", "Si", "Si", "Si", "Si", "Si", "Si", "Si", "Si", "Si", "Si", "Si", "Er", "Er", "Si", "Si", "Si", "Si", "Er", "Er", "Er", "Er", "Au", "Au", "Au", "Au", "Au", "Au", "Au", "Au", "Er", "Er", "Er", "Er", "Au", "Au", "Au", "Au", "Er", "Er", "Er", "Er", "Au", "Au", "Au", "Au", "Er", "Er", "Er", "Er"], "cartesian_positions_angstrom": [[-1.986, 3.406, -16.502], [-3.93, 8.822, -16.517], [-5.817, 6.063, -16.485], [-0.018, 6.105, -16.447], [-2.93, 6.128, -15.872], [0.882, 3.344, -15.778], [-0.994, 0.69, -15.837], [-1.024, 8.786, -15.719], [-1.148, 4.83, -14.048], [-4.78, 7.41, -14.077], [-3.028, 10.119, -14.073], [-2.797, 2.103, -14.004], [1.687, 4.834, -13.238], [-3.955, 4.748, -13.107], [-2.003, 7.496, -12.972], [0.113, 1.876, -13.096], [-0.752, 4.243, -11.646], [-5.036, 8.017, -11.659], [-3.502, 9.748, -11.636], [-2.389, 2.555, -11.542], [-0.748, 8.778, -10.808], [1.883, 6.673, -9.646], [-7.58, 5.533, -9.654], [-0.062, 5.319, -9.632], [-5.652, 6.905, -9.644], [-3.878, 5.389, -9.644], [-1.808, 6.858, -9.628], [-1.945, 2.636, -7.716], [-3.791, 9.592, -7.711], [1.984, 2.778, -7.703], [-0.021, 4.002, -7.701], [-1.918, 8.168, -7.662], [-3.814, 4.076, -7.67], [-1.914, 6.795, -5.755], [-5.742, 6.823, -5.786], [-1.93, 1.336, -5.764], [-3.834, 5.44, -5.755], [0.022, 0.022, -5.765], [-0.007, 5.409, -5.79], [-3.846, 4.08, -3.846], [-3.846, 9.519, -3.846], [0.0, 4.08, -3.846], [-1.923, 8.159, -3.846], [1.923, 2.72, -3.846], [-1.923, 2.72, -3.846], [-1.923, 6.8, -1.923], [-5.77, 6.8, -1.923], [-1.923, 1.36, -1.923], [-3.846, 5.44, -1.923], [0.0, 0.0, -1.923], [0.0, 5.44, -1.923], [-3.846, 4.08, 0.0], [-3.846, 9.519, 0.0], [0.0, 4.08, 0.0], [-1.923, 8.159, 0.0], [1.923, 2.72, 0.0], [-1.923, 2.72, 0.0], [-1.923, 6.8, 1.923], [-5.77, 6.8, 1.923], [-1.923, 1.36, 1.923], [-3.846, 5.44, 1.923], [0.0, 0.0, 1.923], [0.0, 5.44, 1.923], [-3.846, 4.08, 3.846], [-3.846, 9.519, 3.846], [0.0, 4.08, 3.846], [-1.923, 8.159, 3.846], [1.923, 2.72, 3.846], [-1.923, 2.72, 3.846], [-1.943, 6.815, 5.821], [-5.734, 6.837, 5.84], [-1.925, 1.382, 5.794], [-3.85, 5.408, 5.851], [0.028, 0.054, 5.7], [-0.012, 5.482, 5.691], [-3.873, 9.487, 7.521], [-0.005, 4.056, 7.505], [-1.911, 8.142, 7.813], [-3.822, 4.062, 7.845], [-2.026, 2.505, 7.872], [-5.812, 8.127, 7.839], [0.351, 5.849, 9.021], [-0.001, 0.331, 9.112], [-1.696, 6.639, 9.796], [2.034, 5.59, 10.625], [-3.664, 5.206, 9.978], [-5.937, 5.719, 10.683], [-3.936, 8.406, 10.198], [-0.146, 2.903, 10.082], [-1.264, 7.642, 11.956], [-3.193, 3.774, 11.867], [1.168, 1.893, 12.305], [2.291, 3.998, 12.335], [1.793, 6.91, 13.232], [-6.128, 4.475, 13.402], [-3.954, 7.085, 13.796], [-0.386, 4.316, 13.733], [-1.052, 7.078, 14.459], [-3.266, 4.273, 14.416], [0.686, 1.59, 14.686], [2.638, 4.397, 14.715], [-3.06, 8.474, 16.299], [-5.077, 5.648, 16.322], [0.706, 5.721, 16.352], [-1.269, 2.957, 16.276], [-2.186, 5.7, 16.91], [1.686, 2.962, 17.034], [-0.237, 8.41, 16.995], [3.576, 5.72, 17.088], [-0.242, 0.271, 20.051], [-4.101, 2.971, 20.038], [1.659, 2.957, 20.01], [-2.173, 5.699, 19.991], [-3.132, 8.413, 19.389], [0.706, 5.702, 19.39], [-5.045, 5.672, 19.377], [-1.234, 2.992, 19.368], [-6.022, 4.331, 21.926], [-2.164, 1.635, 21.903], [-4.103, 7.055, 21.889], [-0.26, 4.316, 21.896], [-1.214, 7.046, 22.532], [2.626, 4.337, 22.518], [-3.141, 4.345, 22.543], [0.715, 1.606, 22.562]]}}], "notes_on_the_results": {"notes": ["in all of its cells the two crystals have mixed, so the interface isn't abrupt: the barrier there is that of the mixed layer found, and not of the contact's own crystal and face, and the interface energy includes the heat of that reaction, as far as this thin cell and short search let it go", "the search could add or remove atoms at the chemical potentials given, as if from a reservoir, and the interface energy includes what that gained; had the two crystals been their only source, with pure elements left over, the same cells would give 0.74 J/m², or less if those elements reacted in turn", "in cell 2 the thin contact has sheared, changed its structure or lost its order, as most atoms in its middle have left its crystal's sites, and the interface energy includes what that gained", "the bulk lattices, and any relaxation that isn't's, with its printed forces, are from older builds, which hold a lanthanide's 4f shell in the core by other PAW files: pslibrary's, with an added f projector"]}, "run_times": ["structure search with the learned potential PET-MAD, 2 runs (125 to 146 atoms): 373 to 427 s each on 16 vCPUs (Intel Xeon).", "r²SCAN relaxation in our DFT code, 2 runs (125 to 146 atoms): 123 to 224 s each on 16 vCPUs (AMD EPYC, Intel Xeon).", "structure search with the learned potential PET-MAD (124 atoms): 798 s on 16 vCPUs (AMD EPYC).", "r²SCAN single point of a contact's cell in our DFT code, 2 runs (125 to 146 atoms): 193 to 218 s each on 16 vCPUs (Intel Xeon).", "r²SCAN single point of the bulk semiconductor in our DFT code (2 atoms): 3 s on 16 vCPUs (AMD EPYC).", "r²SCAN single points of the bulk references in our DFT code, 2 runs (2 atoms): 4 to 5 s each on 16 vCPUs (AMD EPYC, Intel Xeon).", "r²SCAN single points of the bulk references in our DFT code, 2 runs (1 to 2 atoms): 5 to 8 s each on 8 vCPUs (Intel Xeon)."]}